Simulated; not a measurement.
{"formula": "Ti4Ga2CN", "space_group": "P-3m1", "property": "electric field gradients and quadrupole couplings", "method": {"name": "r²SCAN", "program": "dft", "known_error": "In our tests on 74 crystals, 83 quadrupole couplings of various elements lay typically 10% from the measured ones, and within 25% four times in five, though small ones can be far off."}, "notes": ["The gradients are for atoms at rest. Vzz is the tensor's principal value of largest size. A coupling is the size of eQVzz/h, for the isotope's tabulated quadrupole moment Q (Stone, IAEA, INDC(NDS)-0833, 2021). A site's number counts its element's sites in the structure's order."], "caution": "Some of these results are doubtful; see the notes after them.", "values": {"sites": {"Ti1": {"Vzz_1e21_V_per_m2": 2.37, "asymmetry": 0.0, "isotope": "49Ti", "quadrupole_coupling_size_MHz": 14.1, "highest_NQR_line_MHz": 3.03}, "Ti2": {"Vzz_1e21_V_per_m2": 0.92, "asymmetry": 0.0, "isotope": "49Ti", "quadrupole_coupling_size_MHz": 5.47, "highest_NQR_line_MHz": 1.17}, "Ga": {"Vzz_1e21_V_per_m2": -15.3, "asymmetry": 0.0, "Vzz_axis": "along c", "isotope": "69Ga", "quadrupole_coupling_size_MHz": 63.3, "highest_NQR_line_MHz": 31.7}, "C": {"Vzz_1e21_V_per_m2": 0.27, "asymmetry": 0.0}, "N": {"Vzz_1e21_V_per_m2": -0.09, "asymmetry": 0.0, "isotope": "14N", "quadrupole_coupling_size_MHz": 0.046, "highest_NQR_line_MHz": 0.035}}}, "structure": {"cell": {"a": 3.043, "c": 13.229}, "sites": [["Ti", "2d", "1/3", "2/3", 0.0868], ["Ti", "2d", "1/3", "2/3", 0.4151], ["Ga", "2d", "1/3", "2/3", 0.7482], ["C", "1a", 0, 0, 0], ["N", "1b", 0, 0, 0.5]], "relaxed_in": "r²SCAN", "starting_structure": "a calculated one, made by putting other elements into a structure from the Materials Project or the Crystallography Open Database and relaxing it with the learned potential PET-OMat"}, "ground_state": {"method": "r²SCAN", "program": "dft", "energy_above_hull_meV_per_atom": 1, "magnetic_order": "none"}, "notes_on_the_results": {"notes": ["By Löwdin's projections, Ga's p orbital along the axis of Vzz holds 1.08 electrons, and the two across it 0.66 each on average. These counts move charge from anions to cations, so they compare only between sites with like neighbours, and to about 0.03 electron. In our tests such counts followed large changes of a gradient, but not always those of about 10%.", "At Ti1, Ti2, C and N, a coarser mesh of k-points may change the gradient by up to a quarter, or by 0.04 × 10²¹ V/m² where it is small."]}, "run_times": {"this_property": ["r²SCAN single point with electric field gradients (8 atoms, 4,500 k-points): 14 s on 16 vCPUs (AMD EPYC).", "r²SCAN single point with electric field gradients (8 atoms, 1,764 k-points): 31 s on 4 vCPUs (AMD EPYC).", "r²SCAN single point (8 atoms, 972 k-points): 17 s on 4 vCPUs (AMD EPYC).", "Together these used 6.9 vCPU-minutes."]}}